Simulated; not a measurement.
{"title": "H₂O(g) + Cl* → OH* + HCl(g), at a surface Al atom on AlN(10-10)", "sort": "exchange with a surface group", "process": "epitaxy on AlN from the vapour, or its doping, pretreatment or contamination", "equation": "H₂O(g) + Cl* → OH* + HCl(g)", "surface": "AlN(10-10): the unreconstructed m-plane. It is clean but for the reacting site. The site is two bonded surface atoms (Al and N), of which the first bears Cl and the second H. The step takes place at the first of those two atoms. In the equation, * marks a group on the surface.", "molecules": ["water"], "series": [{"series": "exchange with a surface group, as the reaction changes (crystal: AlN; face: (10-10); cover of the other sites: none; other atom's group: H; at a surface Al atom)", "what_changes": "the reaction", "here": "H₂O(g) + Cl* → OH* + HCl(g)"}, {"series": "exchange with a surface group, as the crystal changes (reaction: H₂O(g) + Cl* → OH* + HCl(g); face: (10-10); cover of the other sites: none; other atom's group: H)", "what_changes": "the crystal", "here": "AlN, at a surface Al atom"}, {"series": "exchange with a surface group, as the face changes (reaction: H₂O(g) + Cl* → OH* + HCl(g); crystal: AlN; cover of the other sites: none; other atom's group: H; at a surface Al atom)", "what_changes": "the face", "here": "(10-10)"}], "method": {"slab": "The slab has 6 atomic layers, and was built at the bulk's r²SCAN+rVV10 lattice constants. Its lowest two layers are held, as is the underside's ending of H. The top's reconstruction and cover were chosen, and weren't tested against others. For this record DFT relaxed all but the 48 held atoms of the slab's 114 (Al₄₈N₄₈H₁₇Cl), in a periodic cell of 12.42 by 9.95 Å at 90° (1.23 nm²) that is 22.5 Å high.", "dft": "Plane-wave PAW DFT in our DFT code, with a cutoff of 540 eV (around which the plane waves fade out), a 2×2 mesh of k-points shifted from Γ by 0.5 and 0.5 of a step, Gaussian smearing of 0.02 eV and a dipole correction. Each gas is one molecule in a box, at the same cutoff. Structures were converged on r²SCAN+rVV10's own forces, to 0.03 eV/Å unless a doubt says otherwise, by our optimiser, in which a learned potential only chooses the next point. Each energy is then a single point with a search for lower electronic states, magnetic ones included. The values in HSE06-D3(BJ), rev-vdW-DF2, RPBE and ωB97M-V are such single points on r²SCAN+rVV10's structures, and not those methods' own minima or saddles. RPBE has no dispersion term, so can put a state that dispersion binds, as it does a large adsorbed molecule, far too high.", "search": "Paths were searched with the potential PET-MAD (PET-MAD-S 1.6, learned from r²SCAN without spin), with D3(BJ) added. From 1 choice of reacting atoms it relaxed 101 poses with the bonds half made, tried to climb from 8 of them to saddles, and drove the bonds from 26 other starts, and found 2 paths, repeats included. One of the lowest paths was then tried in DFT. Each saddle has a negative curvature in DFT, and was followed down on both sides. A lower path, or another reaction altogether, may exist. Any barrier between the gas and the path's start wasn't searched for in DFT.", "zero_point_terms": "They are harmonic, from the vibrations of 9 atoms at and around the reacting bonds, with all the others held. Each is for r²SCAN+rVV10's own states, and needn't suit a method whose value is between others.", "warnings": "The optimiser's points go through the program's interface for dynamics, which can warn of a trajectory's energy whenever the search jumps to an unrelated structure. A real change of electronic state at a given structure shows against its single point, and is then listed as a doubt."}, "known_errors": ["This sort of step hasn't been checked against measurements. Where 17 of our saddles' energies from the gas were set against experiments, mostly for small molecules on silicon and metals, r²SCAN+rVV10 was off by 0.38 eV on average (70% of their mean size), and too low in 16. On the same structures the error was 0.30 eV (55%) in rev-vdW-DF2, 0.28 eV (51%) in RPBE.", "In 94 random steps of this kind, a second search with two to four times the tries found a path more than 0.1 eV lower, or one with no barrier, in 6, where barriers averaged 1.0 eV. Six slower ones hadn't ended, and neither search can find a mechanism that wasn't among its routes.", "On our structures, mostly of non-metals, VASP's single points repeated 133 of r²SCAN+rVV10's barriers to 0.008 eV on average (1% of their mean size), and 159 reaction energies to 0.012 eV (1%). A finer k-mesh moved such values by under 0.01 eV on average (under 1%), and by 0.17 eV at most.", "Energies are electronic ones, extrapolated to no smearing, with no zero-point, thermal or entropy terms and no spin–orbit coupling. They hold for this slab and coverage, and the slab's size wasn't varied for this case."], "doubts": ["Some of these results are doubtful; see the notes after them."], "reacting_bonds": {"site_and_mechanism": "the molecule's H atom bonds to the surface group's Cl atom, and the rest of the molecule stays on the surface", "bonds_to_form": ["H116–Cl114"], "bonds_to_break": ["O115–H116"], "pairs_that_the_search_drew_together": ["O115–Al2"], "bonds_free_to_break_or_stay": ["Al2–Cl114"]}, "outcome": "One saddle was found on the path. The path's largest rise is from the path's end to the products apart.", "values": [{"quantity": "barrier", "definition": "The energy of the saddle less that of the path's start. That minimum lies above the reactants apart in HSE06-D3(BJ) and ωB97M-V, so there the rise from the gas is larger.", "eV": {"r²SCAN+rVV10": 0.28, "HSE06-D3(BJ)": 0.33, "rev-vdW-DF2": 0.24, "RPBE": 0.23, "ωB97M-V": 0.14}, "agreement": "The slab's 4 methods with dispersion span 0.19 eV, or 68% of r²SCAN+rVV10's value.", "zero_point_term_to_add_eV": {"r²SCAN+rVV10": -0.02}}, {"quantity": "saddle's energy from the gas", "definition": "The energy of the saddle less that of the reactants apart. It's negative where the saddle lies below the gas's level.", "eV": {"r²SCAN+rVV10": 0.26, "HSE06-D3(BJ)": 0.38, "rev-vdW-DF2": 0.24, "RPBE": 0.55, "ωB97M-V": 0.29}, "agreement": "The slab's 4 methods with dispersion agree on the sign, and span 0.14 eV, or 54% of r²SCAN+rVV10's value. RPBE, without dispersion, has the same sign as r²SCAN+rVV10.", "zero_point_term_to_add_eV": {"r²SCAN+rVV10": -0.02}}, {"quantity": "reverse barrier", "definition": "The energy of the saddle less that of the path's end.", "eV": {"r²SCAN+rVV10": 0.41, "HSE06-D3(BJ)": 0.41, "rev-vdW-DF2": 0.37, "RPBE": 0.27, "ωB97M-V": 0.37}, "agreement": "The slab's 4 methods with dispersion span 0.04 eV, or 10% of r²SCAN+rVV10's value.", "zero_point_term_to_add_eV": {"r²SCAN+rVV10": -0.01}}, {"quantity": "largest rise", "definition": "Each method's own largest rise from one state to a later one, between the reactants and the products, among the states that it calculated. In r²SCAN+rVV10 it's from the path's end to the products apart.", "eV": {"r²SCAN+rVV10": 0.81, "HSE06-D3(BJ)": 0.83, "rev-vdW-DF2": 0.72, "RPBE": 0.61, "ωB97M-V": 0.77}, "agreement": "The slab's 4 methods with dispersion span 0.11 eV, or 14% of r²SCAN+rVV10's value.", "zero_point_term_to_add_eV": {"r²SCAN+rVV10": -0.07}}, {"quantity": "adsorption energy", "definition": "The energy of the path's start less that of the reactants apart. It's negative where the gas binds. The value includes a change of the surface's own, in which Al2–Cl114 parted. Only places near the reacting sites were searched.", "eV": {"r²SCAN+rVV10": -0.02, "HSE06-D3(BJ)": 0.05, "rev-vdW-DF2": 0.0, "RPBE": 0.32, "ωB97M-V": 0.15}, "agreement": "The slab's 4 methods with dispersion lie on both sides of zero, and span 0.17 eV.", "zero_point_term_to_add_eV": {"r²SCAN+rVV10": 0.0}}, {"quantity": "reaction energy", "definition": "The energy of the products apart less that of the reactants apart. It's negative where the step releases energy. The surface after was relaxed from this path's end, and may not be in its lowest form.", "eV": {"r²SCAN+rVV10": 0.66, "HSE06-D3(BJ)": 0.8, "rev-vdW-DF2": 0.59, "RPBE": 0.61, "ωB97M-V": 0.69}, "agreement": "The slab's 4 methods with dispersion agree on the sign, and span 0.21 eV, or 32% of r²SCAN+rVV10's value. RPBE, without dispersion, has the same sign as r²SCAN+rVV10.", "zero_point_term_to_add_eV": {"r²SCAN+rVV10": -0.07}}, {"quantity": "reaction energy to the lowest product found", "definition": "The same equation's energy, to the lowest product of a separate search over sites and conformers, which a learned potential proposed and DFT relaxed. No path to that product was calculated. This case's series take this value. In it Al2 is bonded to O115, N22, N23 and N6; O115 is bonded to H117 and Al2.", "eV": {"r²SCAN+rVV10": 0.33, "HSE06-D3(BJ)": 0.45, "rev-vdW-DF2": 0.3, "RPBE": 0.3, "ωB97M-V": 0.35}, "agreement": "The slab's 4 methods with dispersion agree on the sign, and span 0.15 eV, or 45% of r²SCAN+rVV10's value. RPBE, without dispersion, has the same sign as r²SCAN+rVV10."}, {"quantity": "reaction energy before anything leaves", "definition": "The energy of the path's end less that of the reactants apart.", "eV": {"r²SCAN+rVV10": -0.15, "HSE06-D3(BJ)": -0.03, "rev-vdW-DF2": -0.13, "RPBE": 0.28, "ωB97M-V": -0.08}, "agreement": "The slab's 4 methods with dispersion agree on the sign, and span 0.12 eV, or 80% of r²SCAN+rVV10's value. RPBE, without dispersion, has the opposite sign to r²SCAN+rVV10.", "zero_point_term_to_add_eV": {"r²SCAN+rVV10": -0.01}}, {"quantity": "desorption energy of what leaves", "definition": "The energy of the products apart less that of the path's end. It includes the surface's relaxation afterwards, and no barrier to it was searched for.", "eV": {"r²SCAN+rVV10": 0.81, "HSE06-D3(BJ)": 0.83, "rev-vdW-DF2": 0.72, "RPBE": 0.33, "ωB97M-V": 0.77}, "agreement": "The slab's 4 methods with dispersion agree on the sign, and span 0.11 eV, or 14% of r²SCAN+rVV10's value. RPBE, without dispersion, has the same sign as r²SCAN+rVV10.", "zero_point_term_to_add_eV": {"r²SCAN+rVV10": -0.07}}], "rate_constants": {"about": "log₁₀ of rates in s⁻¹ over one saddle at one site, by harmonic transition-state theory. Each takes its method's energies, and r²SCAN+rVV10's quantum vibrations of the atoms that the zero-point terms cover, with those under 50 cm⁻¹ raised to that. The spread is that of the methods with dispersion. It isn't the whole error, since tunnelling, other paths, anharmonic motion and the other atoms' entropy are left out. None is given where a barrier is too low for the theory, or from a molecule that the method binds by under 3kT. They haven't been checked against measurements, and aren't rates of growth or etching.", "tables": [{"of": "From the gas over the saddle. It's for a free site and an ideal gas at 1 Torr, and holds while adsorbed molecules mostly desorb again. None is given where they would mostly fill the site. The products lie above this saddle, so the whole step can be far slower.", "rates": [{"celsius": 1100, "log10_per_second": {"r²SCAN+rVV10": 2.1, "HSE06-D3(BJ)": 1.6, "rev-vdW-DF2": 2.1, "RPBE": 1.0, "ωB97M-V": 2.0}, "spread_in_decades": 0.5}, {"celsius": 1350, "log10_per_second": {"r²SCAN+rVV10": 2.3, "HSE06-D3(BJ)": 2.0, "rev-vdW-DF2": 2.4, "RPBE": 1.4, "ωB97M-V": 2.2}, "spread_in_decades": 0.4}, {"celsius": 1600, "log10_per_second": {"r²SCAN+rVV10": 2.5, "HSE06-D3(BJ)": 2.2, "rev-vdW-DF2": 2.6, "RPBE": 1.7, "ωB97M-V": 2.4}, "spread_in_decades": 0.4}]}, {"of": "Backwards from the path's end over the saddle. The molecule can desorb instead, so this doesn't rank gases by how readily they react.", "rates": [{"celsius": 1100, "log10_per_second": {"r²SCAN+rVV10": 11.2, "HSE06-D3(BJ)": 11.2, "rev-vdW-DF2": 11.3, "RPBE": null, "ωB97M-V": 11.3}, "spread_in_decades": 0.1}, {"celsius": 1350, "log10_per_second": {"r²SCAN+rVV10": 11.4, "HSE06-D3(BJ)": 11.4, "rev-vdW-DF2": 11.5, "RPBE": null, "ωB97M-V": 11.5}, "spread_in_decades": 0.1}, {"celsius": 1600, "log10_per_second": {"r²SCAN+rVV10": 11.6, "HSE06-D3(BJ)": 11.6, "rev-vdW-DF2": 11.7, "RPBE": null, "ωB97M-V": 11.7}, "spread_in_decades": 0.1}]}]}, "notes": ["The first search's path had its top at +0.26 eV from the reactants apart in r²SCAN+rVV10, and a saddle at which none of the step's bonds was clearly changing. So the search was repeated from another seed. That gave no path, so this record gives the first."], "states": {"about": "All of these are r²SCAN+rVV10's, unless a key names another method. An atom's number is its place in the cell, and a bonded neighbour is any atom within about 1.3 times the sum of the covalent radii, which at a saddle can be a mere contact. Energies count from the surface before the step, with any arriving gas far away. An imaginary wavenumber is from DFT's curvature along a direction that the optimiser's model gave, so its size is a lower limit. Stiff vibrations are the harmonic ones above 1300 cm⁻¹, of the atoms around the reacting bonds alone. A slab's gap and edges are those of the whole thin slab at its k-points, surface states and underside included, so they aren't the material's own. Those points omit Γ, so they can overstate even the slab's gap, and serve only to compare states. Where a molecule has no bound empty level, its LUMO is a state of its box. The dipole is the whole cell's, and is positive where its positive end is on top.", "in_order": [{"state": "the surface before the step", "is": "a minimum", "lengths_Å": {"Al2–Cl114": 2.14}, "stiff_vibrations_per_cm": [3435], "bonded_neighbours_Å": {"Al2": "N22 1.88, N23 1.88, N6 1.91, Cl114 2.14", "Cl114": "Al2 2.14"}, "bader_charges_e": {"Al2": 2.5, "Cl114": -0.85}, "gap_eV": {"r²SCAN+rVV10": 3.34, "HSE06-D3(BJ)": 4.09}, "band_edges_from_the_vacuum_eV": {"r²SCAN+rVV10": {"highest_filled": -6.08, "lowest_empty": -2.74}, "HSE06-D3(BJ)": {"highest_filled": -6.59, "lowest_empty": -2.5}}, "dipole_e_Å": 0.69}, {"state": "the arriving gas", "is": "a molecule of H₂O", "lengths_Å": {"O115–H116": 0.96}, "stiff_vibrations_per_cm": [1642, 3812, 3915], "bonded_neighbours_Å": {"O115": "H116 0.96, H117 0.96", "H116": "O115 0.96"}, "bader_charges_e": {"O115": -1.14, "H116": 0.57}, "homo_lumo_gap_eV": {"r²SCAN+rVV10": 7.22, "HSE06-D3(BJ)": 7.97}}, {"state": "the path's start", "is": "a minimum", "energy_eV": -0.02, "lengths_Å": {"H116–Cl114": 1.67, "O115–H116": 1.11, "O115–Al2": 5.02, "Al2–Cl114": 3.94}, "stiff_vibrations_per_cm": [1498, 1531, 3042, 3817], "bonded_neighbours_Å": {"Al2": "N23 1.81, N22 1.81, N6 1.84", "Cl114": "H116 1.67", "O115": "H117 0.96, H116 1.11, Al10 1.83", "H116": "O115 1.11, Cl114 1.67"}, "bader_charges_e": {"Al2": 2.46, "Cl114": -0.72, "O115": -1.37, "H116": 0.59, "sum over the atoms from the gas": -0.15}, "gap_eV": {"r²SCAN+rVV10": 3.18, "HSE06-D3(BJ)": 3.95}, "dipole_e_Å": 0.46, "other_bonds_since_the_reactants": "Al10–O115 formed"}, {"state": "the saddle", "is": "a saddle", "energy_eV": 0.26, "lengths_Å": {"H116–Cl114": 1.3, "O115–H116": 2.3, "O115–Al2": 4.58, "Al2–Cl114": 3.48}, "angles_deg": {"O115–H116–Cl114": 158, "Al2–Cl114–H116": 89}, "imaginary_wavenumber_per_cm": 59, "stiff_vibrations_per_cm": [2704, 3433, 3870], "bonded_neighbours_Å": {"Al2": "N23 1.81, N22 1.81, N6 1.84", "Cl114": "H116 1.30", "O115": "H117 0.96, Al10 1.78", "H116": "Cl114 1.30"}, "bader_charges_e": {"Al2": 2.45, "Cl114": -0.36, "O115": -1.43, "H116": 0.35}, "gap_eV": {"r²SCAN+rVV10": 3.0, "HSE06-D3(BJ)": 3.72}, "dipole_e_Å": 1.0, "other_bonds_since_the_reactants": "Al10–O115 formed"}, {"state": "the path's end", "is": "a minimum", "energy_eV": -0.15, "lengths_Å": {"H116–Cl114": 1.3, "O115–H116": 4.27, "O115–Al2": 4.65, "Al2–Cl114": 2.42}, "stiff_vibrations_per_cm": [2704, 3362, 3902], "bonded_neighbours_Å": {"Al2": "N23 1.83, N22 1.83, N6 1.85, Cl114 2.42", "Cl114": "H116 1.30, Al2 2.42", "O115": "H117 0.96, Al10 1.76", "H116": "Cl114 1.30"}, "bader_charges_e": {"Al2": 2.49, "Cl114": -0.34, "O115": -1.44, "H116": 0.29}, "gap_eV": {"r²SCAN+rVV10": 3.22, "HSE06-D3(BJ)": 3.93}, "dipole_e_Å": 1.38, "other_bonds_since_the_reactants": "Al10–O115 formed"}, {"state": "the surface after the step", "is": "a minimum", "lengths_Å": {"O115–Al2": 4.66}, "stiff_vibrations_per_cm": [3359, 3905], "bonded_neighbours_Å": {"Al2": "N22 1.81, N23 1.81, N6 1.84", "O115": "H117 0.96, Al10 1.75"}, "bader_charges_e": {"Al2": 2.45, "O115": -1.45}, "gap_eV": {"r²SCAN+rVV10": 2.89, "HSE06-D3(BJ)": 3.62}, "band_edges_from_the_vacuum_eV": {"r²SCAN+rVV10": {"highest_filled": -5.36, "lowest_empty": -2.47}, "HSE06-D3(BJ)": {"highest_filled": -5.84, "lowest_empty": -2.22}}, "dipole_e_Å": 1.03, "other_bonds_since_the_reactants": "Al10–O115 formed"}, {"state": "the leaving gas", "is": "a molecule of HCl", "lengths_Å": {"H116–Cl114": 1.28}, "stiff_vibrations_per_cm": [2971], "bonded_neighbours_Å": {"Cl114": "H116 1.28", "H116": "Cl114 1.28"}, "bader_charges_e": {"Cl114": -0.29, "H116": 0.29}, "homo_lumo_gap_eV": {"r²SCAN+rVV10": 7.77, "HSE06-D3(BJ)": 8.29}}]}, "structures": {"about": "Positions in Å of the reacting groups and the atoms that hold them, with the vacuum along +z. The slab is periodic in its plane, so two bonded atoms may be printed a cell apart. The minima and saddles are r²SCAN+rVV10's.", "the path's start": "Al2 4.66 2.45 13.52; N6 4.65 4.28 13.71; Al10 4.66 -2.37 13.76; N22 3.08 1.85 12.86; N23 6.23 1.85 12.86; Cl114 4.88 4.61 16.81; O115 4.66 7.06 15.52; H116 4.75 6.09 16.06; H117 4.67 7.78 16.15", "the saddle": "Al2 4.66 2.47 13.55; N6 4.64 4.30 13.70; Al10 4.68 -2.42 13.84; N22 3.10 1.85 12.87; N23 6.22 1.85 12.87; Cl114 5.68 3.50 16.72; O115 4.84 6.67 15.39; H116 5.68 4.73 16.30; H117 4.64 7.17 16.18", "the path's end": "Al2 4.66 2.45 13.61; N6 4.66 4.29 13.76; Al10 4.66 -2.40 13.83; N22 3.10 1.86 12.86; N23 6.21 1.86 12.86; Cl114 4.67 1.52 15.85; O115 4.66 6.74 15.39; H116 4.68 2.63 16.54; H117 4.63 7.28 16.18"}, "notes_on_the_results": {"doubts": ["One of the potential's lowest adsorbed complexes reacted as DFT relaxed it, by this step or another, so there may be a way with no barrier, or a deeper well before the saddle.", "At the saddle none of the step's own bonds is clearly forming or breaking: each is either well beyond a bond's length or little changed by the unstable mode, in which H116 moves most. So it's either a very loose saddle or that of another motion on the way, such as a group's turning. Values that rest on it are this path's, and a better path may lie lower."]}, "run_times": ["relaxations with the learned potential PET-MAD and D3(BJ) (114 atoms): 36 s on 8 vCPUs (Intel Xeon).", "search for the step's paths with the learned potential PET-MAD and D3(BJ), 3 runs (117 atoms): 2,313 to 6,830 s each on 16 vCPUs (AMD EPYC, Intel Xeon).", "r²SCAN+rVV10 relaxation in our DFT code, with the learned potential PET-MAD choosing the steps, 11 runs (114 to 117 atoms): 41 to 354 s each on 16 vCPUs (AMD EPYC, Intel Xeon).", "r²SCAN+rVV10 single point in our DFT code, with a search for lower electronic states, 14 runs (114 to 117 atoms): 73 to 274 s each on 16 vCPUs (AMD EPYC, AMD EPYC 9755, Intel Xeon, Intel Xeon 6975P-C).", "r²SCAN+rVV10 relaxation of a molecule in our DFT code, with the learned potential PET-MAD choosing the steps, 3 runs (2 to 3 atoms): 17 to 21 s each on 8 vCPUs (AMD EPYC, Intel Xeon).", "r²SCAN+rVV10 single point of a molecule in our DFT code, with a search for lower electronic states, 3 runs (2 to 3 atoms): 13 to 28 s each on 8 vCPUs (AMD EPYC, AMD EPYC 9755, Intel Xeon).", "r²SCAN+rVV10 search for saddles and their ends in our DFT code, with the learned potential PET-MAD choosing the steps, 2 runs (117 atoms): 2,517 to 5,729 s each on 16 vCPUs (AMD EPYC, Intel Xeon).", "search for the lowest product with the learned potential PET-MAD and D3(BJ), 2 runs (117 atoms): 165 to 356 s each on 16 vCPUs (AMD EPYC, Intel Xeon).", "rev-vdW-DF2 single point in our DFT code, with a search for lower electronic states, 2 runs (114 to 115 atoms): 69 to 143 s each on 16 vCPUs (Intel Xeon, Intel Xeon 6975P-C).", "RPBE single point in our DFT code, with a search for lower electronic states, 2 runs (114 to 115 atoms): 66 to 93 s each on 16 vCPUs (Intel Xeon).", "HSE06-D3(BJ) single point in our DFT code, with a search for lower electronic states, 2 runs (114 to 115 atoms): 17 to 19 s each on one H100.", "ωB97M-V single point in our DFT code, with a search for lower electronic states, 2 runs (114 to 115 atoms): 45 s each on one H100.", "rev-vdW-DF2 single point of a molecule in our DFT code, with a search for lower electronic states, 3 runs (2 to 3 atoms): 9 to 22 s each on 8 vCPUs (AMD EPYC, Intel Xeon).", "RPBE single point of a molecule in our DFT code, with a search for lower electronic states, 3 runs (2 to 3 atoms): 5 to 11 s each on 8 vCPUs (AMD EPYC, Intel Xeon).", "HSE06-D3(BJ) single point of a molecule in our DFT code, with a search for lower electronic states, 3 runs (2 to 3 atoms): 10 to 18 s each on 8 vCPUs (AMD EPYC, AMD EPYC 9755, Intel Xeon).", "ωB97M-V single point of a molecule in our DFT code, with a search for lower electronic states, 3 runs (2 to 3 atoms): 30 to 57 s each on 8 vCPUs (AMD EPYC, Intel Xeon).", "rev-vdW-DF2 single points on 4 structures in our DFT code, with a search for lower electronic states (117 atoms): 340 s on 16 vCPUs (Intel Xeon).", "RPBE single points on 4 structures in our DFT code, with a search for lower electronic states (117 atoms): 345 s on 16 vCPUs (Intel Xeon).", "HSE06-D3(BJ) single points on 4 structures in our DFT code, with a search for lower electronic states (117 atoms): 70 s on one H100.", "ωB97M-V single points on 4 structures in our DFT code, with a search for lower electronic states (117 atoms): 175 s on one H100.", "r²SCAN+rVV10 force constants by finite differences in our DFT code, 6 runs (114 to 117 atoms): 320 to 1,301 s each on 16 vCPUs (AMD EPYC, Intel Xeon).", "r²SCAN+rVV10 force constants by finite differences in our DFT code, 3 runs (2 to 3 atoms): 33 to 40 s each on 8 vCPUs (AMD EPYC, AMD EPYC 9755, Intel Xeon)."]}